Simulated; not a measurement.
{"formula": "SbSe2", "space_group": "C2/m", "property": "effective masses", "method": {"name": "r²SCAN+rVV10 without spin–orbit coupling or phonons, as the bare bands' conductivity masses, averaged over each edge's carriers at 300 K", "program": "The DFT code and BoltzTraP2 26.3.1", "known_error": "In our tests against HSE06 with spin–orbit coupling, r²SCAN's mean masses were 8% off for the electrons of 12 semiconductors and 13% off for the holes of nine, which were mostly too light."}, "notes": ["A carrier's mass is the harmonic mean over directions.", "The distance to the next band is the least at one k-point, among the states within 0.1 eV of the edge.", "Spin–orbit coupling on its heavy atoms can change the masses markedly.", "Coordinates of k are in the reciprocal axes of the conventional cell.", "The remaining notes are on the crystal's structure and ground state.", "Without spin–orbit coupling, a narrow gap in r²SCAN+rVV10 of a compound of Sb, Te, Hg or Tl can be too wide as well as too narrow."], "caution": "The crystal's structure or ground state is in some doubt; see the notes after the results.", "values": {"electron_mass_mₑ": 0.31, "electron_masses_by_direction_mₑ": {"at 6° from the normal to the bc plane": 0.17, "along b": 0.37, "at 6° from c": 0.75}, "electron_mass_within_layers_mₑ": 0.31, "electron_density_of_states_mass_mₑ": 0.51, "effective_density_of_conduction_states_at_300_K_per_cm3": 9e+18, "conduction_bottom_at": "near k = (0.86, 0, −0.33)", "distance_to_the_next_conduction_band_eV": 0.53, "hole_mass_mₑ": 0.48, "hole_masses_by_direction_mₑ": {"along b": 0.27, "at 7° from the normal to the ab plane": 0.47, "at 7° from a": 2.0}, "hole_mass_within_layers_mₑ": 0.35, "hole_density_of_states_mass_mₑ": 2.4, "effective_density_of_valence_states_at_300_K_per_cm3": 9.5e+19, "valence_top_at": "near k = (0.95, 0.13, −0.17)", "distance_to_the_next_valence_band_eV": 0.18}, "structure": {"cell": {"a": 11.286, "b": 4.031, "c": 7.951, "beta": 109.72}, "sites": [["Sb", "4i", 0.1056, 0, 0.3264], ["Se", "4i", 0.3463, 0, 0.3961], ["Se", "4i", 0.389, 0, 0.927]], "relaxed_in": "r²SCAN+rVV10", "starting_structure": "a calculated one from the Alexandria database"}, "ground_state": {"method": "r²SCAN+rVV10", "program": "dft", "energy_above_hull_meV_per_atom": 10, "magnetic_order": "none"}, "notes_on_the_results": {"notes": ["The remaining notes are on the crystal's structure and ground state.", "The crystal lies 10 meV per atom above another structure of this formula, one built by analogy with a form of BiSe₂, in space group C2/m too but with its atoms arranged differently."]}, "run_times": {"this_property": ["r²SCAN+rVV10 single point with band energies, 2 runs (6 atoms, 60 k-points): 7 s (bands at 2 k-points) and 19 s (bands at 112 k-points) on 4 vCPUs.", "r²SCAN+rVV10 single point with band energies, 4 runs (6 atoms, 60 k-points): from 6 s (bands at 276 k-points) to 8 s (bands at 320 k-points) on 16 vCPUs (AMD EPYC), summing to 29 s.", "BoltzTraP2, band interpolation and Boltzmann transport (6 atoms, 4 bands, 607 irreducible k-points): 9 s on 4 vCPUs (Intel Xeon).", "Together these used 10 vCPU-minutes."]}}